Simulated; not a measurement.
{"property": "binding of a point defect to a dislocation", "host": "GaP", "host_structure": "zinc-blende", "dislocation": "Lomer edge dislocation", "burgers_vector": "1/2⟨110⟩, 3.86 Å long", "line": "⟨110⟩", "glide_plane": "{001}", "core": "P core", "form": "5/7 ring (rings as seen along the line)", "defect": "interstitial Li", "series": ["Interstitials at the Lomer edge dislocation (P core) in GaP, by defect", "Interstitial Li at the dislocations of GaP, by dislocation"], "definition": "The defect's energy in the perfect crystal less that at its best place found at the core, each over the same cell without it, so that a positive value means attraction. The defect is defined by the atoms added and removed, and may take any shape. The main value has the Fermi level at the middle of each method's own gap, and on each side the charge that HSE06 makes stable there, among those found. The cores' own bands keep their filling.", "cell": "A periodic cell of 560 atoms, 15.4 Å long along the line, has two straight dislocations of opposite sign. Each lies 19 Å from the nearest other, and the cell was strained to cancel its mean stress, except along the line. The two cores are chemically unlike, and can carry opposite charges, which shifts each one's electrostatic potential. One dislocation takes the defect.", "method": "Plane-wave PAW DFT in our DFT code, at 0 K, with no vibrations or spin–orbit coupling. Every run has a cutoff of 330 eV (the middle of its fade, and below the program's default for many elements) and Gaussian smearing of 0.01 eV. r²SCAN relaxed the structures, at its own lattice. The values in HSE06 and a dielectric-dependent r²SCAN hybrid (10.7% exact exchange, which is 1/ε∞ in r²SCAN) are single points on those. Each supercell's energy follows our DFT code's search for lower electronic states, magnetic ones included. The reference is a perfect supercell of 576 atoms with the same length along the line. Forces are under 0.02 eV/Å, at the k-point (¼, ¼, ¼). Charged cells have Kumagai and Oba's correction, with r²SCAN's static permittivity (a mean of 11.4), and the two cells are aligned by the potential at the atoms farthest from the cores. A charge counts only where our own test finds its carriers bound to the defect, and not spread through the cell or along a core. A carrier that only a hybrid's own relaxation would trap is missed.", "search": "At the core the learned potential PET-MAD made 96 relaxations, from unlike hollows and other places and from random leaps. At each charge of the main search another learned potential relaxed 76 starts. In 192 more in all, the interstitial had changed places with a near atom. DFT relaxed 31 structures: the lowest of those, and at other charges its own lowest and some with a bond opened, and some for their likeness to the crystal's best. The perfect crystal was searched likewise, with 9 in DFT.", "known_errors": "This kind of calculation missed its small check against measurements. In Si, r²SCAN binds neutral O 44% and neutral B 90% more strongly than measured, and neutral Au 53% more weakly, though measurements average over sites. A weaker check of sites, mostly against images of nitride alloys, passed with 9 of 10: in eight cases in GaN, AlN and diamond (four from one experiment) r²SCAN puts the solute on the observed side of the core, as its size alone would, and in GaN it picks the dislocation that gathers more Al, but not the one that gathers more Mg. Binding energies in other hosts, and the charge levels, are unchecked. In 15 repeats, a cell with 1.8 times the atoms changed r²SCAN's binding by 0.025 eV (3%) on average, and by up to 0.08 eV (20%) for a charged dopant in GaAs. In 5, a longer line changed it by 0.016 eV (1%) on average. In 29 random cases, two searches from different seeds, one twice as wide and neither with exchanges of atoms, gave main values within 0.05 eV in 25. For a vacancy and an interstitial in SiC they differed by 0.6 and 0.7 eV (19 and 66%). In 6 cases the energy at some charge differed by over 0.1 eV, so the other charges and the levels are less sure. On 67 bindings in 14 semiconductors, r²SCAN in VASP differed by 0.024 eV (2%) on average, and at most by 0.18 eV (43%), for Cu in InP. That leaves out five in which VASP ended in another spin state, and those in which it gave no value. In 58 tests of r²SCAN, PBEsol and RPBE on small cells, these settings gave forces within 0.5% of those at 600 eV with the default cores.", "doubts": ["A charged defect's binding here includes the electrostatic potential of a charged line, which depends on the distance to the other core, and in a real crystal on its screening.", "Some of these results are doubtful; see the notes after them."], "charge": {"at_the_core": -1, "in_the_perfect_crystal": 1}, "binding_energy_eV": {"r²SCAN": 0.24, "HSE06": -0.02, "dielectric-dependent r²SCAN hybrid": 0.16}, "agreement": "At least one is within 0.03 eV of zero, so the sign is unsure. They span 0.26 eV, or 186% of their mean size.", "by_charge": {"+3": {"r²SCAN at the core": "leaves holes in a band", "r²SCAN in the perfect crystal": "leaves holes in a band"}, "+1": {"r²SCAN at the core": "4 P + 6 Ga at 2.38–2.86 Å, 0.0 μB", "r²SCAN in the perfect crystal": "4 P + 6 Ga at 2.39–2.79 Å, 0.0 μB", "binding_eV": {"r²SCAN": -0.07, "HSE06": -0.08}}, "0": {"r²SCAN at the core": "6 P + 5 Ga at 2.68–3.32 Å, 1.0 μB", "r²SCAN in the perfect crystal": "leaves electrons in a band"}, "−1": {"r²SCAN at the core": "3 P + 4 Ga at 2.42–2.93 Å, 0.0 μB", "r²SCAN in the perfect crystal": "3 P + 4 Ga at 2.35–2.76 Å, 0.0 μB, and metastable, as freeing carriers to a band gains 0.60 eV"}, "−2": {"r²SCAN at the core": "4 P + 1 Ga at 2.46–2.79 Å, 1.0 μB, but not stable while the clean core is neutral, so the core itself may hold these carriers", "r²SCAN in the perfect crystal": "not calculated"}, "−3": {"r²SCAN at the core": "3 P + 1 Ga at 2.43–2.70 Å, 0.0 μB, but not stable while the clean core is neutral, so the core itself may hold these carriers", "r²SCAN in the perfect crystal": "not calculated"}}, "charge_levels": {"about": "Transitions between the charges that count, in eV above the perfect crystal's valence edge, so with no shallow, hydrogen-like ones. HSE06 has only the charges that r²SCAN makes stable in or near its gap, at the core or in the crystal. The core's are given only within the window in which the clean core stays neutral, as judged by the clean array's bands and by opening a bond to trap two carriers.", "r²SCAN": {"crystal's_gap": 1.85, "in_the_perfect_crystal": "none found", "window": [0.34, 1.14], "at_the_core": {"+1/−1": 0.77}, "binding_eV_with_the_Fermi_level_at_the_window's_ends": [-0.07, 0.67]}, "HSE06": {"crystal's_gap": 2.23, "in_the_perfect_crystal": "none found", "window": [0.37, 1.59], "at_the_core": {"+1/−1": 1.09}, "binding_eV_with_the_Fermi_level_at_the_window's_ends": [-0.08, 0.93]}}, "by_place": {"about": "r²SCAN's binding at each unlike place that it relaxed, with the charge +1 there and in the perfect crystal. It leaves out 1 where the defect didn't hold that charge or the other dislocation changed, which may be lower. ", "columns": ["x from the core's middle (Å)", "y", "the clean site's volume (% over the crystal's)", "nearest atoms", "binding (eV)"], "rows": [[6.0, -3.7, 4.1, "4 P + 6 Ga at 2.38–2.86 Å", -0.07], [0.0, -0.6, 4.5, "6 P + 5 Ga at 2.70–3.27 Å", -0.1], [0.0, -6.4, 8.0, "4 P + 6 Ga at 2.43–2.99 Å", -0.13], [-4.4, -0.8, 6.2, "4 P + 6 Ga at 2.38–2.93 Å", -0.17], [0.0, -1.4, 8.8, "6 P + 4 Ga at 2.69–3.03 Å", -0.29], [-1.9, 5.0, -7.4, "4 P + 6 Ga at 2.31–2.77 Å", -0.31]]}, "structures_in_r²SCAN": {"about": "Of the main states. Atoms are given in Å from the guest, with z along the line, and at the core y normal to {001}. The crystal's nearest neighbours are 2.36 Å apart. An interstitial's clean site is the six nearest atoms of the clean cell. A Löwdin charge depends on its basis, and suits only a comparison of the two places.", "clean_core": {"period_ang": 3.86, "in_7.71_ang_of_line": {"rings_of_3_4_5_or_7_atoms": {"5": 4, "7": 4}, "atoms_without_their_four_usual_neighbours": {"P bonded to 3 Ga and 1 P": 4}}, "shortest_and_longest_bonds_ang": {"Ga–P": [2.26, 2.55], "P–P": [2.24, 2.24]}, "least_and_greatest_bond_angle_deg": [94, 128]}, "at_the_core": {"ang_from_the_core's_middle": 4.1, "side": "away from the extra half-plane (stretched)", "clean_site's_Voronoi_volume_percent_over_the_crystal's": 7.0, "electron's_potential_energy_at_the_clean_site_over_the_far_atoms'_eV": -0.46, "nearest_atoms": "3 P + 4 Ga at 2.42–2.93 Å", "host_atoms_that_moved_over_0.3_bonds": 2, "Lowdin_charge_e": 0.74, "moment_added_to_the_cell_muB": 0.0, "charge_correction_eV": 0.05, "atoms": ["Li 0.00 0.00 0.00", "P 1.03 2.19 0.00", "Ga -2.71 0.16 0.00", "P -1.69 -0.79 1.98", "P -1.69 -0.79 -1.98", "Ga 2.81 0.71 0.00", "Ga 0.31 -2.17 1.95", "Ga 0.31 -2.17 -1.95", "P 2.39 -0.76 1.89", "P 2.39 -0.76 -1.90", "P 0.19 -3.55 0.00", "P -2.69 2.55 0.00", "Ga -1.25 0.67 3.83", "Ga -1.25 0.67 -3.84", "Ga 1.47 3.43 -1.92", "Ga 1.47 3.43 1.91"]}, "in_the_perfect_crystal": {"nearest_atoms": "4 P + 6 Ga at 2.39–2.79 Å", "host_atoms_that_moved_over_0.3_bonds": 0, "Lowdin_charge_e": 0.77, "moment_added_to_the_cell_muB": 0.0, "charge_correction_eV": 0.07, "atoms": ["Li 0.00 0.00 0.00", "P -1.13 0.80 -1.95", "P 0.00 -2.40 0.00", "P 2.26 0.80 0.00", "P -1.13 0.80 1.96", "Ga -1.14 -1.61 -1.97", "Ga 1.14 1.61 -1.97", "Ga 2.28 -1.61 0.00", "Ga -1.14 -1.61 1.97", "Ga 1.14 1.61 1.97", "Ga -2.28 1.61 0.00"]}}, "notes_on_the_results": {"doubts": ["Atoms over two bonds from the defect moved by up to 1.2 Å, so the core has shifted or been rebuilt, and the value holds for one defect in each 15 Å of line.", "So whatever happens over about 5 Å from a core may owe more to the cell than to a lone dislocation."]}, "run_times": ["r²SCAN relaxation of the host alone in the dipole's cell, with a search for lower electronic states, in our DFT code (560 atoms): 37 s on one H200.", "a search of a defect's sites and shapes, with the learned potential PET-MAD, 2 runs (560 to 576 atoms): 285 to 607 s each on 16 vCPUs (AMD EPYC).", "r²SCAN relaxation of the defect in the dipole's cell, with a search for lower electronic states, in our DFT code, 31 runs (561 atoms): 40 to 108 s each on one H100.", "relaxations with a learned potential, and not DFT, 14 runs (561 to 577 atoms): 4 to 33 s each on one shared H100.", "r²SCAN relaxation of the host after the guest has left, in the dipole's cell, with a search for lower electronic states, in our DFT code, 3 runs (560 atoms): 62 to 207 s each on one H100.", "HSE06 single point of the defect in the dipole's cell, with a search for lower electronic states, in our DFT code, 4 runs (561 atoms): 83 to 94 s each on one H100.", "HSE06 single point of the host alone in the dipole's cell, with a search for lower electronic states, in our DFT code (560 atoms): 84 s on one H200.", "r²SCAN relaxation of carriers that the clean core traps, in the dipole's cell, with a search for lower electronic states, in our DFT code, 2 runs (560 atoms): 68 to 69 s each on one H200.", "dielectric-dependent r²SCAN hybrid single point of the defect in the dipole's cell, with a search for lower electronic states, in our DFT code (561 atoms): 110 s on one H100.", "dielectric-dependent r²SCAN hybrid single point of the host alone in the dipole's cell, with a search for lower electronic states, in our DFT code (560 atoms): 104 s on one H200.", "r²SCAN relaxation of the host alone in the perfect supercell, with a search for lower electronic states, in our DFT code (576 atoms): 35 s on one H200.", "r²SCAN relaxation of the defect in the perfect supercell, with a search for lower electronic states, in our DFT code, 9 runs (577 atoms): 43 to 89 s each on one H100.", "HSE06 single point of the defect in the perfect supercell, with a search for lower electronic states, in our DFT code, 2 runs (577 atoms): 93 to 94 s each on one H100.", "HSE06 single point of the host alone in the perfect supercell, with a search for lower electronic states, in our DFT code (576 atoms): 79 s on one H200.", "dielectric-dependent r²SCAN hybrid single point of the defect in the perfect supercell, with a search for lower electronic states, in our DFT code (577 atoms): 127 s on one H100.", "dielectric-dependent r²SCAN hybrid single point of the host alone in the perfect supercell, with a search for lower electronic states, in our DFT code (576 atoms): 112 s on one H200."]}